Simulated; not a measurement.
{"formula": "Na2MnGe2Se6", "space_group": "I4/mcm", "property": "the band gap in the modified Becke–Johnson potential, a semilocal stand-in for a hybrid", "method": {"name": "the mBJ potential, starting from the crystal as relaxed in r²SCAN+rVV10", "program": "VASP 6.6.1", "run_in": "mBJ", "in_general": "Tran and Blaha's potential (2009) is made for gaps. It is self-consistent on the ground state's structure and magnetic order, without spin–orbit coupling. In our tests against measured gaps, it erred by 0.2 eV without bias for 29 common s–p semiconductors, where r²SCAN was 0.55 too low. mBJ averaged 0.7 too low for wide-gap insulators, 0.4 for empty d shells and 1.3 for copper(I). Open d shells can be far off. VASP gives the potential and its levels, and our own scripts find the band edges.", "caveats": ["The authors of mBJ fitted its two parameters to the measured band gaps of 23 solids, and this crystal may have been among them."]}, "structure": {"cell": {"a": 7.745, "c": 18.98}, "sites": [["Na", "8f", 0, 0, 0.1116], ["Mn", "4b", 0, 0.5, 0.25], ["Ge", "8g", 0, 0.5, 0.0848], ["Se", "8h", 0.1639, 0.6639, 0], ["Se", "16l", 0.1712, 0.6712, 0.3411]], "relaxed_in": "r²SCAN+rVV10", "starting_structure": "a measured one from the Crystallography Open Database"}, "values": {"band_gap_in_mBJ_in_eV": 1.86, "excess_of_the_least_direct_gap_over_the_band_gap_in_mBJ_in_eV": 0.02}, "notes_on_the_results": {"notes": ["Band gap in mBJ, by VASP, on the structure and in the magnetic order that r²SCAN+rVV10 gave: 1.86 eV, indirect. The least direct gap is 1.87 eV. That is in the zone of the magnetic cell, which is twice as large as the crystal's primitive cell and folds its bands.", "The potential's strength c, which follows from the cell's mean of |∇ρ|/ρ, is 1.27. Becke and Johnson's own potential has c = 1.", "Band gap in r²SCAN+rVV10 itself, by our DFT code in the ground state: 1.57 eV, indirect.", "Moments within atomic spheres in mBJ: Mn 4.30 μB (r²SCAN+rVV10 has 4.29)."]}, "run_times": {"this_calculation": ["VASP, mBJ ground state and band-edge search, including its r²SCAN start (44 atoms, 18 k-points, spin-polarised): 64 min on 60 vCPUs (AMD EPYC)."]}}